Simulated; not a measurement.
{"material": "amorphous Si₃N₄", "defect": "interstitial Ca", "method": "These results are calculated by density functional theory, in the hybrid HSE06 unless a key names another functional. The film is modelled by 6 periodic cells, with no surface, which were chosen from 32 for a low energy, a wide gap and few dangling bonds. First learned NEP potentials quenched them from the melt at about 20 K/ps and a chosen density, with springs against gas molecules, and the learned PET-MAD-S 1.6 annealed those. r²SCAN then aged each by keeping whichever of over 100 local disturbances lowered it, and r²SCAN+rVV10 relaxed it to zero stress. Plain r²SCAN then relaxed its atoms once more. Each site is a random hollow of a cell. The film only relaxes about the defect, and isn't melted or annealed with it, so an impurity that was there during growth may be bonded otherwise. The search can move the defect by a bond or more, and to another place at each charge. Our plane-wave PAW DFT code relaxed each charge at fixed volume and spin, first in r²SCAN (500 eV) from distorted starts and from the neighbouring charges' structures, and then in HSE06 (450 eV) from the best of those, at Γ. Spin–orbit coupling and zero-point motion are left out. Charged cells have Kumagai and Oba's correction, and vertical levels that of Gake et al., both in our own code, with the film's dielectric constants from perturbation theory in r²SCAN, at Γ in one to three of its cells.", "known_error": "In our tests, mostly on vacancies, H and main-group guests in oxides and nitrides, a site's thermodynamic level in HSE06 moved by 0.05 eV in VASP at the same structures (root mean square), by 0.2 in a cell four times as large, and by 0.2 with 60% more starts, which moved a mean of six sites by 0.1. Most hardly moved, and a few by 1 eV or more. Those starts moved HSE06's vertical levels by 0.4 eV, and formation energies in both HSE06 and r²SCAN by 0.2, apart from two sites in Si₃N₄. Where we compared them, HSE06's gaps of such cells lay from about 1.5 eV under measured ones (SiO₂ and AlN) to about 1 over (Nb₂O₅), so whether a level near an edge is in a real film's gap isn't settled.", "check_against_measurements": "We found no measured level of an identified defect in an amorphous nitride. In HSE06, eleven vertical levels in amorphous oxides were 0.9 eV from measured absorption, photoemission and detrapping energies (root mean square), which misses our bar of 0.6, though an absorption also has the attraction that these leave out. The error in a change was 1.2 eV, against 2.1 for predicting none. HSE06's thermodynamic levels in two silicate glasses failed against redox potentials in melts: under 80% of pairs were in order, and changes were worse than predicting none. A melt compensates each charge and these cells don't, and the errors follow the defect's charge, by about 1 eV for each unit.", "definitions": "A level is the Fermi level at which two relaxed charges are equal in energy, whatever barrier lies between them. A vertical level keeps the atoms of its first charge, and has no attraction between electron and hole. Each method's edges are its own highest filled and lowest empty levels of the same cell with nothing added. They can be tail states, and they and the film's own traps can lie on the miscoordinated atoms that a fast quench leaves. U is the level at which a charge gains an electron less that at which it loses one. It is given only at sites where every carrier is on or beside the defect, and the spin on the Ca changes in both steps with no bond between anions made or broken, so its mean needn't be the difference of the mean levels. A carrier counts as spread if under about half of it lies in a sphere of 15 atoms' volume. So small a cell can't hold a shallow, hydrogen-like state. A state with no unpaired electron is spin-restricted. Each method has its own state of each charge, which is the lowest that it found, except that one with a spread carrier has to be 0.7 eV lower to count, and one with a carrier trapped elsewhere 0.5 eV. Charges that weren't tried can be lower, as the film itself can trap further carriers. A bond is any contact within 0.45 Å of the covalent radii's sum that no third atom bridges at over 80°. Formation energies have the Fermi level at the method's own valence edge, and exchange atoms with fcc Ca. They leave out what the glass itself gained, where undoing the defect shows a gain. If the Ca held all the change, its formal valence would be the charge. An atom's spin or share is that in its Voronoi cell.", "charges_tried": ["+2", "+1", "0"], "site": "3 of 6", "place_angstrom": [6.04, 9.3, 5.55], "the_host_cells_atoms_by_number_of_bonds_in_r2scan": {"N": {"2": 2, "3": 58, "4": 4}, "Si": {"4": 46, "5": 2}}, "structure_before_relaxing_made_from_the_r2scan_host": {"lattice_angstrom": [[10.363, -0.041, -0.136], [-0.044, 10.863, -0.003], [-0.137, -0.004, 10.615]], "positions_angstrom": {"N1": [3.04, 2.51, 8.43], "N2": [-0.09, 9.05, 1.24], "N3": [1.96, 9.87, 6.26], "N4": [-0.07, 11.38, 4.75], "N5": [0.28, 3.41, 8.57], "N6": [6.81, 1.57, 6.49], "N7": [0.49, 6.35, 8.91], "N8": [5.92, 7.85, 3.99], "N9": [4.31, 0.57, 6.84], "N10": [3.05, 3.86, 4.14], "N11": [4.93, 1.54, 4.39], "N12": [10.06, 4.34, 0.41], "N13": [9.51, 6.53, 1.94], "N14": [2.11, 1.58, 4.83], "N15": [7.26, 5.48, 0.38], "N16": [8.99, 7.84, 4.51], "N17": [4.69, 0.67, 9.92], "N18": [4.78, 9.0, 10.05], "N19": [0.64, 0.8, 7.42], "N20": [9.69, 5.72, 6.24], "N21": [2.15, 7.24, 5.91], "N22": [6.83, 2.34, 9.8], "N23": [4.6, 6.34, 0.4], "N24": [0.63, 3.12, 2.92], "N25": [9.13, 1.8, 0.97], "N26": [2.05, 4.66, 6.71], "N27": [8.69, 7.51, 9.84], "N28": [7.23, 5.23, 6.66], "N29": [8.1, 3.93, 2.38], "N30": [4.66, 8.51, 6.81], "N31": [4.69, 3.41, 6.43], "N32": [3.4, 6.92, 8.5], "N33": [0.88, 5.75, 4.14], "N34": [4.54, 5.79, 5.53], "N35": [4.69, 3.61, 0.44], "N36": [1.81, 2.39, 0.62], "N37": [10.05, 8.76, 7.19], "N38": [7.55, 8.2, 1.79], "N39": [2.55, 10.18, 0.77], "N40": [6.65, 3.65, 4.76], "N41": [8.69, -0.62, 2.88], "N42": [6.31, 1.79, 1.8], "N43": [3.6, 1.41, 2.37], "N44": [8.1, 1.71, 3.92], "N45": [7.56, 7.81, 6.54], "N46": [8.73, 0.95, 8.56], "N47": [0.87, 8.62, 3.64], "N48": [9.04, 2.95, 6.47], "N49": [3.75, 7.38, 2.89], "N50": [0.96, 0.48, 2.42], "N51": [7.62, 5.99, 4.08], "N52": [3.59, 9.48, 4.52], "N53": [2.67, 10.45, 8.66], "N54": [5.63, 10.14, 2.57], "N55": [8.56, 5.0, 8.76], "N56": [6.17, 7.05, 8.76], "N57": [2.23, 7.42, 0.35], "N58": [7.39, 10.55, 0.2], "N59": [5.56, 5.2, 2.7], "N60": [2.22, 4.71, 9.71], "N61": [8.18, 10.38, 5.86], "N62": [0.71, 9.08, 9.41], "N63": [2.53, 4.99, 1.76], "N64": [6.62, 9.94, 8.14], "Si65": [9.86, 1.98, 7.73], "Si66": [3.51, 10.14, 10.1], "Si67": [7.54, 6.21, 9.46], "Si68": [3.42, 2.16, 3.93], "Si69": [7.61, 0.29, 7.33], "Si70": [-0.07, 7.1, 3.56], "Si71": [3.61, 1.02, 8.36], "Si72": [1.25, 0.56, 5.87], "Si73": [4.93, 6.43, 3.76], "Si74": [6.28, 8.32, 7.52], "Si75": [5.98, 10.22, 9.72], "Si76": [1.0, 5.84, 5.91], "Si77": [5.22, 0.94, 2.8], "Si78": [3.81, 9.92, 6.21], "Si79": [7.52, 7.58, 3.44], "Si80": [2.05, 8.69, 4.9], "Si81": [8.7, 0.21, 4.36], "Si82": [7.75, 2.52, 5.39], "Si83": [1.98, 3.71, 8.28], "Si84": [2.07, 6.41, 9.5], "Si85": [8.74, 4.54, 7.14], "Si86": [10.15, 4.77, 9.37], "Si87": [2.92, 3.82, 0.46], "Si88": [9.01, 7.86, 0.9], "Si89": [2.27, 0.89, 1.43], "Si90": [0.0, 9.91, 2.71], "Si91": [6.99, 4.6, 3.44], "Si92": [5.61, 5.08, 0.93], "Si93": [0.8, 1.6, 3.7], "Si94": [5.21, 1.77, 6.05], "Si95": [1.71, 4.5, 3.22], "Si96": [7.26, 9.9, 1.81], "Si97": [1.07, 9.98, 7.97], "Si98": [3.63, 7.11, 6.8], "Si99": [0.2, 2.86, 1.2], "Si100": [5.88, 4.57, 6.0], "Si101": [3.42, 4.32, 5.73], "Si102": [7.94, 2.22, 2.23], "Si103": [5.66, 2.2, 0.15], "Si104": [3.22, 6.58, 1.46], "Si105": [8.75, 5.05, 1.27], "Si106": [8.83, 8.81, 6.04], "Si107": [4.71, 7.31, 9.63], "Si108": [1.38, 8.93, 0.37], "Si109": [10.0, 7.84, 8.69], "Si110": [8.15, 6.4, 5.68], "Si111": [8.03, 1.26, 10.16], "Si112": [4.7, 8.87, 3.36], "Ca113": [6.04, 9.3, 5.55]}}, "gap_in_hse06_ev": 4.19, "gap_in_r2scan_ev": 3.3, "levels": [{"charges": "+2/+1", "above_valence_edge_in_hse06_ev": 2.34, "below_conduction_edge_in_hse06_ev": 1.85, "above_valence_edge_in_r2scan_ev": 1.61, "notes_on_hse06": ["Here a carrier lies mainly on the film's atoms beyond the defect's first neighbours at charge +1, in a trap that the film has anyway or that the defect made."]}, {"charges": "+1/0", "above_valence_edge_in_hse06_ev": 2.64, "below_conduction_edge_in_hse06_ev": 1.55, "above_valence_edge_in_r2scan_ev": 2.12, "notes_on_hse06": ["Here a carrier lies mainly on the film's atoms beyond the defect's first neighbours at charge +1 and 0, in a trap that the film has anyway or that the defect made."]}], "states_in_hse06": [{"charge": "+2", "unpaired_electrons": 0, "lowest_of_the_charges_tried_at_fermi_levels": "below 2.34 eV", "formation_energy_in_r2scan_ev": -2.5, "correction_included_in_hse06_ev": 1.25, "bonds_of_the_added_Ca": "N at 2.46, N at 2.47, N at 2.49, N at 2.50, N at 2.65, N at 2.67, N at 2.69, N at 2.80 Å", "unpaired_electrons_tried_in_either_method": [0], "starts": {"HSE06": 1, "r²SCAN": 7}, "largest_force_ev_per_angstrom": 0.01, "relaxed_positions_of_atoms_that_moved_over_0.15_angstrom": {"N45": [7.45, 7.85, 6.46], "N53": [2.84, 10.34, 8.55], "Si78": [3.54, 9.93, 6.98], "Si97": [0.88, 9.95, 7.9], "Si112": [4.56, 8.82, 3.2], "Ca113": [5.81, 10.01, 5.24]}}, {"charge": "+1", "unpaired_electrons": 1, "carriers": "some trapped elsewhere in the film", "lowest_of_the_charges_tried_at_fermi_levels": "above 2.34 eV and below 2.64 eV", "formation_energy_in_r2scan_ev": -0.89, "correction_included_in_hse06_ev": 0.45, "bonds_of_the_added_Ca": "N at 2.36, N at 2.42, N at 2.44, N at 2.51, N at 2.54, N at 2.74, N at 2.80 Å", "atoms_with_most_spin": [{"atom": "Si112", "spin": 0.56, "from_the_added_atom_angstrom": 2.7, "bonds": "N at 1.74, N at 1.82, N at 1.89, N at 2.06 Å"}], "unpaired_electrons_tried_in_either_method": [1], "starts": {"HSE06": 3, "r²SCAN": 13}, "largest_force_ev_per_angstrom": 0.024, "relaxed_positions_of_atoms_that_moved_over_0.15_angstrom": {"N8": [5.79, 7.86, 3.77], "N39": [2.51, 10.24, 0.62], "N45": [7.42, 7.86, 6.44], "N49": [3.53, 7.12, 2.98], "N52": [3.58, 9.43, 4.37], "N53": [2.86, 10.33, 8.53], "N54": [5.83, 10.26, 2.71], "Si78": [3.55, 9.93, 6.95], "Si97": [0.89, 9.94, 7.88], "Si112": [4.43, 8.79, 2.99], "Ca113": [5.78, 9.89, 5.11]}}, {"charge": "0", "unpaired_electrons": 0, "carriers": "some trapped elsewhere in the film", "lowest_of_the_charges_tried_at_fermi_levels": "above 2.64 eV", "formation_energy_in_r2scan_ev": 1.22, "bonds_of_the_added_Ca": "N at 2.31, N at 2.36, N at 2.38, N at 2.51, N at 2.57, N at 2.83, N at 2.85, N at 2.87 Å", "trapped_pairs": [{"what": "a pair of electrons", "mainly_on": [{"atom": "Si112", "share": 0.49, "from_the_added_atom_angstrom": 2.9, "bonds": "N at 1.90, N at 1.90, N at 1.94 Å"}]}], "other_minima": [{"uncorrected_energy_over_this_in_hse06_ev": 0.18, "unpaired_electrons": 2}], "unpaired_electrons_tried_in_either_method": [0, 2], "starts": {"HSE06": 2, "r²SCAN": 20}, "largest_force_ev_per_angstrom": 0.012, "relaxed_positions_of_atoms_that_moved_over_0.15_angstrom": {"N3": [1.78, 9.86, 6.26], "N4": [-0.07, 11.56, 4.8], "N8": [5.72, 7.87, 3.74], "N39": [2.48, 10.29, 0.51], "N41": [8.89, -0.6, 2.86], "N42": [6.33, 2.0, 1.74], "N45": [7.41, 7.88, 6.44], "N49": [3.43, 7.05, 3.08], "N51": [7.47, 6.04, 4.08], "N52": [3.56, 9.36, 4.7], "N53": [2.85, 10.29, 8.41], "N54": [6.13, 10.44, 2.86], "Si77": [5.38, 1.04, 2.78], "Si78": [3.56, 9.88, 6.62], "Si79": [7.38, 7.58, 3.34], "Si96": [7.41, 10.0, 1.86], "Si112": [4.19, 8.79, 3.0], "Ca113": [5.87, 9.82, 5.06]}}]}